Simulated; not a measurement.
{"formula": "Tl3Bi3US8", "space_group": "R-3m", "property": "orbital make-up of the electronic states", "method": {"name": "r²SCAN+rVV10, with Löwdin's projections of the states", "program": "our DFT code", "known_error": "In our tests on 61 crystals, our DFT code and VASP agreed within 0.05 eV on a centre and 1 point on a share nine times in ten, but another choice of orbitals often changes a share by 10 to 60% of itself, and typically moves a centre by 0.1 eV, or by 0.3 for an early metal's d and 0.7 for a metal's p."}, "notes": ["Our DFT code projects the states on free atoms' orbitals, made orthogonal by Löwdin's method, and our own script averages over energy, so counts and shares are approximate.", "A shell's centre is the mean energy of the middle 80% of its filled states, over all its element's atoms, and its marks are the means around their 10% and 90% points. Its count includes its share of the bonds, so a formally empty shell has one too.", "Energies are from the valence-band top, and states are counted down to −12 eV, or −17 for Tl 6s, Tl 6p, Bi 6s, Bi 6p, U 6d and S 3p. A shell may have gaps between its marks, so its centre is a mean and needn't be a level. Weight in a distant band can pull a mark far out, and the centre too.", "In reality the 5f states of U are much changed by spin–orbit coupling and by correlation, which are left out, so their figures are only a rough guide.", "The shares of the highest filled and the lowest empty state are means over any states that are degenerate with them. Those within 0.3 eV can differ, since a flatter band nearby can outweigh that state.", "The rest of the states lies in shells that aren't named, such as most elements' outer s, or in no orbital, as between the atoms. Most metals' empty p shells aren't projected on, so their neighbours' counts and shares take in part of that weight.", "The d shell of U is wide enough to take in part of the neighbours' states, so its weight in the filled states can be too high.", "These states are calculated without spin–orbit coupling, which would split Bi 6p and Tl 6p, and could mix or swap the make-up of the band edges.", "The remaining notes are on the crystal's structure and ground state.", "A partly filled 5f shell has several states in r²SCAN, and a calculation can end in one that is up to 0.1 eV per atom above the lowest, with another gap and another ranking of the magnetic orders.", "The ground state's moments on uranium are the spins alone, without the orbital moments that spin–orbit coupling brings. The real moments on uranium, and their order, may be quite different, or they may vanish.", "r²SCAN puts the filled 5f levels of uranium too high and the empty ones too low, so the real gap may be much wider than r²SCAN's.", "The ground state's band edges weren't searched for again with spin–orbit coupling, so its gap with that may be too wide. The ground state's two gaps alone don't show whether spin–orbit coupling has inverted the bands.", "With spin–orbit coupling a gap in r²SCAN+rVV10 is usually too narrow, unless the bands are inverted, so it needn't be nearer the real one than the gap without.", "r²SCAN+rVV10 can choose the wrong magnetic order, or give one to a crystal that really has none."], "caution": "The crystal's structure or ground state is in some doubt; see the notes after the results.", "values": {"filled_shells": {"Tl 6s": {"electrons_per_atom": 1.9, "centre_eV": -4.8, "lower_mark_eV": -6.2, "upper_mark_eV": -1.3}, "Tl 6p": {"electrons_per_atom": 0.9, "centre_eV": null, "lower_mark_eV": null, "upper_mark_eV": -1.8}, "Bi 6s": {"electrons_per_atom": 2.0, "centre_eV": -10.51, "lower_mark_eV": -14.1, "upper_mark_eV": -3.1}, "Bi 6p": {"electrons_per_atom": 2.1, "centre_eV": null, "lower_mark_eV": null, "upper_mark_eV": -2.8}, "U 6d": {"electrons_per_atom": 2.3, "centre_eV": null, "lower_mark_eV": null, "upper_mark_eV": -1.6}, "U 5f": {"electrons_per_atom": 2.9, "centre_eV": -0.66, "lower_mark_eV": -2.4, "upper_mark_eV": 0.0}, "S 3p": {"electrons_per_atom": 4.6, "centre_eV": -2.84, "lower_mark_eV": -5.2, "upper_mark_eV": -1.4}}, "shares_within_0.3_eV_of_the_valence_band_top_percent": {"U 5f": 87, "S 3p": 9, "Bi 6p": 1, "Tl 6p": 1, "the rest": 1}, "shares_within_0.3_eV_of_the_conduction_band_bottom_percent": {"Tl 6p": 42, "Bi 6p": 22, "U 5f": 10, "S 3p": 7, "Tl 6s": 1, "the rest": 17}, "shares_of_the_highest_filled_state_percent": {"U 5f": 86, "S 3p": 10, "Bi 6p": 2, "Tl 6p": 1, "the rest": 1}, "shares_of_the_lowest_empty_state_percent": {"Tl 6p": 45, "Bi 6p": 24, "U 5f": 10, "S 3p": 3, "the rest": 19}}, "structure": {"cell": {"a": 8.134, "c": 22.221}, "sites": [["Tl", "9d", 0.5, 0, 0.5], ["Bi", "9e", 0.5, 0, 0], ["U", "3a", 0, 0, 0], ["S", "6c", 0, 0, 0.2625], ["S", "18h", 0.1611, 0.8389, 0.0681]], "relaxed_in": "r²SCAN+rVV10", "starting_structure": "a calculated one from the Alexandria database"}, "ground_state": {"method": "r²SCAN+rVV10", "program": "our DFT code", "energy_above_hull_meV_per_atom": 19, "magnetic_order": "antiferromagnetic", "kind_of_order_is_decided_in_this_method": false}, "notes_on_the_results": {"notes": ["Part of Tl 6p lies far down, among the s bands, which pull its lower mark down to −13.2 eV, and can pull its centre too, which comes out at −5.14 eV, so neither is given as a value.", "Part of Bi 6p lies far down, among the s bands, which pull its lower mark down to −12.3 eV, and can pull its centre too, which comes out at −4.88 eV, so neither is given as a value.", "Part of U 6d lies far down, among the s bands, which pull its lower mark down to −13.1 eV, and can pull its centre too, which comes out at −5.15 eV, so neither is given as a value.", "The remaining notes are on the crystal's structure and ground state.", "The magnetic order is undecided, since the lowest states are too close to rank with confidence.", "The gap depends on the order: in r²SCAN+rVV10 and on the same k-points, another state, with a net moment of 2.0 μB per formula unit, has a gap that is 0.12 eV narrower.", "In its magnetic order, a distortion strains the crystal by up to 0.3%, which is averaged out in the structure that is given."]}, "run_times": {"this_property": ["Our DFT code, r²SCAN+rVV10 single point with density of states (30 atoms, 48 k-points, 320-point k-mesh for the density of states, spin-polarised): 14 min on 16 vCPUs (Intel Xeon)."]}}